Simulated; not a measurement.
{"formula": "MoS2", "space_group": "P6_3/mmc", "property": "point defect", "of": {"defect": "Bi on S's site"}, "method": {"name": "DD-RSH-CAM supercell at one k-point, with the atoms relaxed from where r²SCAN+rVV10 left them after a search in PBEsol, and corrected for its size, with r²SCAN+rVV10's changes of energy in a larger supercell of 114 atoms", "program": "VASP 6.6.1, with our DFT code for the band gap and the permittivities, and pydefect 0.10.1 for the correction", "known_error": "This sort of defect wasn't checked systematically, but donors' levels deeper than 0.1 eV were 0.4 eV from measured ones on average, and anion vacancies' 0.2 eV; those tests had no larger supercell and no relaxation in the hybrid. This method failed a later check on impurities of many sorts, though it would have passed without the cases in Ge. It missed 6 of 24 measured levels, and we allowed at most a fifth. With each missed one put at a band edge, it was off by 19% of the gap on average, and a guess of mid-gap by 28%. That leaves out 82 more, which it hadn't settled or hadn't been run for. Of the 17 in hosts other than Ge it missed 3, and was off by 14%, against that guess's 25%."}, "notes": ["Charges from +3 to −1 were calculated, in a supercell of 54 atoms whose images lie 9.5 Å apart. There, at one mean-value k-point, away from Γ, VASP relaxed 18 defect structures with PBEsol, and then, with r²SCAN+rVV10, the best at each charge that the defect held. A relaxation stops, often at its first step in the second functional, once it is predicted to gain under 4 meV more in the first or 8 meV in the second, and that gain is counted. One that runs out of steps may have up to 50 meV left. The size correction (after Kumagai and Oba) uses a static permittivity of 5.8 to 14.8 by axis.", "Spin–orbit coupling is left out, and could move a level in the 6p shell of Bi by half an eV or more, though hardly one in its 6s shell.", "Only the nearest neighbours are listed, so longer bonds may be left out."], "caution": "The crystal's structure or ground state is in some doubt; see the notes after the results.", "structure": {"cell": {"a": 3.173, "c": 12.435}, "sites": [["Mo", "2c", "1/3", "2/3", 0.25], ["S", "4f", "1/3", "2/3", 0.6249]], "relaxed_in": "r²SCAN+rVV10", "starting_structure": "a measured one from the Crystallography Open Database"}, "values": {"host_band_gap_eV": 1.47, "stable_charges": [0, -1], "transition_levels": [{"charges": "0/-1", "above_valence_band_eV": 0.26, "below_conduction_band_eV": 1.21}], "capture_of_a_carrier": {"charge_before": 0, "captures": "electron", "zero_phonon_line_eV": 1.21, "relaxation_energy_eV": 0.08, "mean_phonon_energy_meV": null, "huang_rhys_factor": null, "classical_barrier_to_nonradiative_capture_eV": null, "emission_peak_if_radiative_eV": 1.13, "emission_width_at_300_K_eV": 0.15}}, "ground_state": {"method": "r²SCAN+rVV10", "program": "our DFT code", "energy_above_hull_meV_per_atom": 0, "magnetic_order": "none"}, "notes_on_the_results": {"notes": ["VASP then relaxed the perfect cell and three of the defect's structures in DD-RSH-CAM, on the same lattice but without dispersion forces. The perfect cell's atoms moved by up to 0.02 Å, which gained 0.23 eV, and the defect's structures were given the same moves beforehand. The valence-band top is the perfect cell's highest level, moved by r²SCAN's step from its k-point to the true top. The gap of 1.47 eV is DD-RSH-CAM's by our DFT code on r²SCAN's structure, less the 0.01 eV by which relaxing narrowed it at the cell's k-point. DD-RSH-CAM's share of exact exchange falls from 100% at short range to 8% at long range, which is the inverse of the crystal's electronic permittivity, and is half way between at 0.3 Å. Where a band edge is made of d levels whose shell isn't full, DD-RSH-CAM's gap can be far too wide: by 1 to 3 eV in the monoxides from MnO to NiO (Liu et al., 2020, J. Phys.: Condens. Matter 32, 015502). In our tests it is 0.7 eV too wide in TiO₂, whose shell is empty, and in LiCoO₂, whose cobalt has no moment, it is 6.5 eV where HSE06 gives 4.2.", "With r²SCAN+rVV10, VASP also relaxed the states that are stable or nearly so in a larger supercell, of 114 atoms whose images lie 13.8 Å apart, and corrected them likewise. That changed their energies by +0.05 eV at +1, +0.03 eV at 0 and −0.06 eV at −1. DD-RSH-CAM wasn't run in that cell, and its energies at those charges are given the same changes.", "As the Fermi level rises through the gap, the defect's charge goes from 0 to −1. (0/−1) lies 0.26 eV above the valence-band top and 1.21 eV below the conduction-band bottom. No positive state was found to be stable in the gap (though the crossing (+1/0) lies only 0.10 eV inside the valence band).", "Counting from the valence-band top, the study from r²SCAN+rVV10's energies, in HSE06's gap of 1.5 eV, has (0/−1) at 0.33 eV. That puts (0/−1) 1.15 eV below HSE06's conduction-band bottom.", "At a charge of −1, it has 3 Mo at 2.80 Å and 9 S at 3.21 to 3.29 Å, where S had 3 Mo at 2.39 Å and 6 S at 3.17 Å, and lies 0.4 Å off the site. At a charge of 0, with one unpaired electron and 63% of the atoms' spin on two Mo and one Bi, it has 3 Mo at 2.81 to 2.86 Å and 9 S at 3.21 to 3.26 Å, where S had 3 Mo at 2.39 Å and 6 S at 3.17 Å, and lies 0.5 Å off the site.", "The defect's own relaxation in DD-RSH-CAM gained 0.00 eV at +1, 0.00 eV at 0 and 0.00 eV at −1.", "At a charge of 0 the defect can capture an electron from the conduction-band bottom, which frees 1.21 eV. The atoms then move, by 1.1 amu^½ Å in mass-weighted distance, and give 0.08 eV to phonons, so the emission peaks at 1.13 eV. They relax too little within the cell for the phonons' energy to be told from noise, but by a classical estimate the band is 0.15 eV wide at half its height at 300 K. As it came, that energy is 26 meV, for a Huang–Rhys factor of 3.1, which is only for information. The two states' parabolas cross 4.0 eV up, which is the classical barrier to capture without light. Any error in DD-RSH-CAM's gap passes into these energies. With so little relaxation the barrier can't be told from noise either. This hybrid's light wasn't checked against measurement.", "The functionals r²SCAN+rVV10, HSE06 and DD-RSH-CAM agree that this defect can turn negative (an acceptor level), and that it is stable at a charge of 0 and −1. A level counts here however deep it is, and needn't dope the crystal. The one level that can be compared is (0/−1): r²SCAN+rVV10, HSE06 and DD-RSH-CAM put it 22%, 17% and 18% of the way up their gaps, and differ by 5% of the gap. These results aren't independent: each hybrid starts from r²SCAN+rVV10's structures and spins and tries no other charge, and r²SCAN+rVV10 takes HSE06's band edges.", "The remaining notes are on the crystal's structure and ground state.", "At its size, the gap in r²SCAN+rVV10 is typically 20 to 40% too narrow, by our tests, and can be under half the real one."]}, "run_times": {"this_property": ["Our DFT code, r²SCAN DFPT permittivity and Born charges with their ground state (6 atoms, 243 k-points, further k-points of its own for the field's response): 32 s on 4 vCPUs (Intel Xeon).", "Our DFT code, RPA@r²SCAN dielectric matrix at one q-point with its ground state (6 atoms, 9 k-points, 973 empty bands, 150 eV screening cutoff): 5 s on 16 vCPUs (AMD EPYC).", "Our DFT code, DD-RSH-CAM single point (6 atoms, 243 k-points): 16 s on 16 vCPUs (AMD EPYC).", "Our DFT code, DD-RSH-CAM's screened stand-in single point with band energies (6 atoms, 243 k-points, bands at 4 k-points): 43 s on 16 vCPUs (AMD EPYC).", "Our DFT code, r²SCAN single point, 2 runs (6 atoms): 4 s (98 k-points) and 9 s (432 k-points) on 4 vCPUs (Intel Xeon).", "Our DFT code, r²SCAN single point with band energies, 4 runs (6 atoms): from 7 s (98 k-points, bands at 8 k-points) to 11 s (98 k-points, bands at 79 k-points) on 4 vCPUs (Intel Xeon), summing to 34 s.", "Our DFT code, HSE06 single point with band energies (6 atoms, 243 k-points, bands at 4 k-points): 47 s on 16 vCPUs (Intel Xeon).", "Our DFT code, r²SCAN DFPT Γ-point phonons, permittivity and Born charges with their ground state (6 atoms, 243 k-points, further k-points of its own for the field's response): 12 s on 16 vCPUs (Intel Xeon).", "pydefect, finite-size charge corrections, 29 runs: 2 to 3 s each on 4 vCPUs (AMD EPYC), summing to 67 s.", "Its runs, timed or not, include those on the perfect crystal, and the semilocal search for the defect's structures."]}}